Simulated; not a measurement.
{"formula": "Pd5AuSi", "space_group": "P4/mmm", "property": "Mössbauer parameters", "of": {"nucleus": "197Au"}, "method": {"name": "r²SCAN", "program": "dft", "known_error": "Those of linear gold(I) were 11 to 38% too small, and those of square-planar gold(III) up to 1.9 mm/s off, most of all where the measured one is near zero."}, "notes": ["Spin–orbit coupling is left out, which can move the gradients at and beside Au. In our tests it moved some heavy elements' by next to nothing, and Bi's in Bi₂Se₃ by over half."], "values": {"sites": {"Au": {"isomer_shift_mm_per_s": null, "quadrupole_splitting_mm_per_s": 0.36, "Vzz_1e21_V_per_m2": 3.36, "asymmetry": 0, "Vzz_axis": "along c"}}}, "structure": {"cell": {"a": 3.941, "c": 6.947}, "sites": [["Pd", "1a", 0, 0, 0], ["Pd", "4i", 0, 0.5, 0.2975], ["Au", "1c", 0.5, 0.5, 0], ["Si", "1b", 0, 0, 0.5]], "relaxed_in": "r²SCAN", "starting_structure": "a guess, made by putting other elements into another crystal's structure, and relaxing or resizing it with learned potentials"}, "ground_state": {"method": "r²SCAN", "program": "dft", "energy_above_hull_meV_per_atom": 0, "magnetic_order": "none"}, "notes_on_the_results": {"notes": ["The parameters are for atoms at rest. Velocities are for the γ ray of 77.3 keV. The splitting has the sign of eQVzz, for the ground level's tabulated quadrupole moment Q of +547 mb (Stone, IAEA, INDC(NDS)-0833, 2021).", "At Au the isomer shift comes out as +1.24 mm/s.", "At Au, a coarser mesh of k-points changes the quadrupole splitting by 0.05 mm/s.", "By Löwdin's projections in the DFT code, Au's d orbitals hold 9.70 electrons, and dxy + dx²−y² − (dxz + dyz)/2 − dz² is +0.01, with z along the axis of Vzz. These counts move charge from anions to cations, so they compare only between sites with like neighbours, and to about 0.03 electron. A positive imbalance makes Vzz more positive, but uneven p orbitals, which aren't counted, often outweigh it.", "The isomer shift is against a source in Pt, from the density at the nucleus by a straight line that is fitted to the measured shifts of 12 sites. It misses those by nearly a fifth of their range, so the shift isn't given as a value."]}, "run_times": {"this_property": ["r²SCAN single point with electric field gradients (7 atoms, 3,600 k-points): 91 s on 4 vCPUs (Intel Xeon).", "r²SCAN single point with electric field gradients on a coarser k-mesh as a check (7 atoms, 1,728 k-points): 38 s on 4 vCPUs (Intel Xeon).", "r²SCAN single point (7 atoms, 810 k-points): 19 s on 4 vCPUs (AMD EPYC).", "Together these used 9.9 vCPU-minutes."]}}